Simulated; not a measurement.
{"formula": "Tl2Au4S3", "space_group": "Pmmn", "property": "Bader charges", "method": {"name": "r²SCAN, with Bader's analysis of the density", "program": "our DFT code", "known_error": "In our tests on over 100 crystals, our DFT code's and VASP's mean charges of an element differed by 0.01 e in the median, and by about 0.3 e at most, in perchlorates, where our DFT code's match a calculation with all the electrons."}, "notes": ["Sites are numbered by element in the order of the structure's list, and are given only where an element's atoms differ by 0.05 e or more.", "A Bader charge is not an oxidation state: in a salt it's usually smaller, and in an alloy it also counts how the atoms share the space.", "Our own script averages the atoms' charges, and gives any maximum of the density on a bond between two like atoms of a non-metal or metalloid to those atoms.", "The values leave out spin–orbit coupling.", "The remaining notes are on the crystal's structure and ground state.", "The gap in r²SCAN is typically 20 to 30% too narrow, by our tests.", "With spin–orbit coupling a gap in r²SCAN is usually too narrow, so it needn't be nearer the real one than the gap without."], "caution": "The crystal's structure or ground state is in some doubt; see the notes after the results.", "structure": {"origin_choice": 2, "cell": {"a": 7.574, "b": 12.181, "c": 4.804}, "sites": [["Tl", "4f", 0.5257, 0.25, 0.2615], ["Au", "4c", 0, 0, 0], ["Au", "4e", 0.25, 0.0918, 0.5551], ["S", "2a", 0.25, 0.25, 0.8245], ["S", "4e", 0.25, 0.5568, 0.2487]], "relaxed_in": "r²SCAN", "starting_structure": "a measured one from the Crystallography Open Database"}, "values": {"mean_charges_e": {"Tl": 0.59, "Au": 0.08, "S": -0.5}, "charges_of_unlike_sites_e": {"S1": -0.6, "S2": -0.45}, "mean_basin_volumes_Å3": {"Tl": 28.9, "Au": 23.4, "S": 23.4}}, "ground_state": {"method": "r²SCAN", "program": "our DFT code", "energy_above_hull_meV_per_atom": 0, "magnetic_order": "none"}, "notes_on_the_results": {"notes": ["The remaining notes are on the crystal's structure and ground state.", "Its volume ends 6% larger than in the measured structure from which it began, which is beyond the usual error."]}, "run_times": {"this_property": ["Our DFT code, r²SCAN single point with Bader charges (18 atoms, 108 k-points): 41 s on 4 vCPUs (AMD EPYC)."]}}